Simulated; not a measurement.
{"material": "amorphous Co₆₃Ni₂₁B₁₆", "nominal_atomic_percent": {"B": 16.0, "Co": 63.0, "Ni": 21.0}, "how_its_cells_were_made": "The learned potential PET-OMat-S 1.0 cooled 4 melts of about 100 atoms (starting temperature 2600 to 2800 K) at 71 to 78 K/ps, with its pressure corrected to DFT's, to 45% of their starting temperature, and then to 300 K in a few ps. VASP, in r²SCAN at one k-point, with collinear spin from a ferromagnetic start, then relaxed each glass's atoms and volume at 0 K. So fast a quench leaves more disorder than a real glass has, and the composition may really crystallise or unmix.", "cell": "Number 1 of 4. One cell's values scatter about the glass's.", "atoms_in_the_cell": {"B": 16, "Co": 62, "Ni": 21}, "structure": {"method": "A learned potential's quench, relaxed in r²SCAN by VASP.", "cubic_cell_side_angstrom": 9.958, "positions_angstrom": {"B": [[5.06, 5.45, 2.35], [1.01, 1.97, 0.72], [7.81, 1.99, 9.3], [1.51, 2.47, 5.72], [3.98, 3.57, 8.74], [3.69, 7.99, 3.01], [2.12, 0.49, 3.36], [8.17, 5.92, 4.54], [8.79, 8.93, 2.63], [3.8, 4.4, 4.82], [4.75, 6.09, 0.63], [6.15, 9.28, 1.01], [8.9, 2.85, 3.92], [5.31, 6.95, 7.67], [1.24, 8.17, 5.68], [0.87, 5.32, 6.55]], "Co": [[0.27, 4.67, 3.23], [2.44, 6.51, 5.85], [2.84, 1.86, 1.81], [8.47, 7.88, 7.09], [4.13, 9.56, 8.29], [4.11, 1.67, 9.5], [9.91, 6.64, 5.25], [0.69, 1.2, 7.66], [9.06, 4.89, 1.08], [4.22, 6.33, 4.03], [0.79, 5.11, 9.02], [6.73, 9.62, 3.02], [4.06, 9.53, 0.72], [0.97, 6.33, 1.23], [5.45, 8.56, 4.52], [9.43, 1.85, 5.73], [6.58, 6.93, 5.94], [9.66, 9.45, 6.04], [6.69, 6.66, 3.42], [9.53, 0.82, 9.78], [7.69, 4.57, 9.16], [2.92, 4.35, 2.89], [6.22, 0.57, 9.34], [7.83, 8.81, 9.28], [5.16, 5.27, 8.83], [9.26, 2.59, 1.89], [4.84, 3.14, 6.11], [5.52, 1.3, 4.42], [7.3, 0.21, 5.51], [5.87, 1.28, 7.07], [2.0, 0.37, 9.65], [8.12, 8.2, 4.54], [7.84, 0.6, 1.26], [5.25, 7.68, 1.97], [0.57, 0.54, 2.03], [7.16, 2.78, 5.33], [5.99, 2.98, 8.7], [2.15, 8.73, 1.99], [6.07, 4.84, 4.69], [5.39, 7.85, 9.56], [1.94, 7.9, 9.69], [6.29, 8.92, 7.38], [5.1, 3.38, 3.25], [0.65, 3.47, 7.21], [4.09, 0.08, 3.05], [4.65, 3.78, 0.92], [2.86, 8.6, 4.61], [4.55, 5.57, 6.37], [5.37, 1.46, 1.59], [1.0, 2.39, 3.63], [3.21, 6.46, 1.78], [2.08, 2.9, 9.2], [8.94, 0.68, 3.75], [8.2, 2.94, 7.46], [4.06, 0.33, 5.86], [2.96, 1.89, 7.25], [1.79, 4.32, 5.06], [6.68, 5.63, 1.06], [2.76, 4.57, 7.47], [3.23, 2.3, 4.48], [7.1, 6.67, 8.47], [7.84, 4.47, 3.1]], "Ni": [[1.72, 6.61, 3.57], [9.59, 3.1, 9.46], [8.19, 0.58, 7.72], [9.21, 6.81, 9.49], [8.96, 5.51, 7.37], [7.2, 2.11, 3.05], [0.89, 7.05, 7.55], [7.08, 3.07, 0.94], [1.33, 3.88, 1.26], [1.62, 0.58, 5.28], [0.12, 9.0, 8.51], [4.28, 7.99, 6.38], [2.95, 5.16, 9.85], [7.57, 7.87, 1.39], [6.68, 4.67, 6.98], [3.33, 6.88, 8.21], [9.85, 8.55, 0.99], [2.15, 9.12, 7.2], [0.51, 8.74, 3.82], [9.16, 6.79, 2.85], [9.1, 4.3, 5.34]]}}, "density": {"method": "The volume that VASP's r²SCAN gave after the learned potential's quench.", "known_error": "Against 31 measured amorphous metals it was 3% high on average, and its root-mean-square error in a change was 9%.", "g_per_cm3": 8.51}}